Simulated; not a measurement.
{"formula": "VNiP", "space_group": "P-62m", "property": "relaxed structure and formation energy", "method": {"name": "r²SCAN", "program": "dft", "known_error": "On magnetic metals in our tests, it missed measured formation enthalpies by 0.08 eV per atom and volumes by 2% on average. Its competing phases and elements may have used any of our builds. Put on one zero, their energies agreed within 0.13 meV per atom in nine of ten, but about one magnetic run in fifty ended in another state."}, "notes": ["A learned potential took the relaxation's first steps, and DFT finished it. No distortion of lower symmetry was looked for, except any that an order of spins or orbitals brings, so the crystal may be unstable against one.", "The hull is built from a list of measured and predicted phases of these elements, in the same method. Most of those were relaxed by a learned potential and then loosely by DFT, which in a few left the potential's cell as it was.", "In our tests the cohesive energies of 22 transition metals missed by 0.4 eV per atom on average, and a compound carries its elements' errors in proportion.", "The states at the Fermi level are averaged over about 0.1 eV.", "A label such as P1 counts that element's sites, in the structure's order.", "The formation energy is relative to bcc V, ferromagnetic fcc Ni and black P (measured enthalpies usually start from red P or else from white P, which lies higher).", "r²SCAN can give a metal moments that are too large, or that the real one lacks, and can choose the wrong order."], "caution": "Some of these results are doubtful; see the notes after them.", "structure": {"cell": {"a": 5.837, "c": 3.576}, "sites": [["V", "3f", 0.4097, 0, 0], ["Ni", "3g", 0.7449, 0, 0.5], ["P", "1a", 0, 0, 0], ["P", "2d", "1/3", "2/3", 0.5]], "relaxed_in": "r²SCAN", "before_relaxation": {"source": "a calculated one from the Open Quantum Materials Database", "space_group": "P-62m", "cell": {"a": 5.836, "c": 3.544}, "sites": [["V", "3f", 0.4085, 0, 0], ["Ni", "3g", 0.7451, 0, 0.5], ["P", "1a", 0, 0, 0], ["P", "2d", "1/3", "2/3", 0.5]]}}, "values": {"formation_energy_eV_per_atom": -0.811, "energy_above_hull_meV_per_atom": 18, "cohesive_energy_eV_per_atom": 5.05, "band_gap_eV": 0.0, "states_at_fermi_level_per_eV_per_atom": 0.73, "unenhanced_sommerfeld_coefficient_mJ_per_K2_per_mol_of_atoms": 1.72, "density_g_per_cm3": 6.64, "volume_Å3_per_atom": 11.72, "magnetic_order": "antiferromagnetic", "kind_of_order_is_decided_in_this_method": false, "net_moment_μB_per_formula_unit": 0.0, "dimensions_of_bonding": 3, "is_polar": false, "nearest_neighbours_Å": {"Ni–P": 2.21, "V–P": 2.39}, "neighbours": {"V": "5 P (1 at 2.39 and 4 at 2.51 Å), 6 Ni (2 at 2.65 and 4 at 2.75 Å) and 4 V at 3.06 Å", "Ni": "4 P (2 at 2.21 and 2 at 2.33 Å), 2 Ni at 2.58 Å and 6 V (2 at 2.65 and 4 at 2.75 Å) [NiP₄ tetrahedron, angles 99 to 114°]", "P1": "6 Ni at 2.33 Å and 3 V at 2.39 Å", "P2": "3 Ni at 2.21 Å and 6 V at 2.51 Å [PNi₃V₆ tricapped trigonal prism]"}, "lowest_mixture_of_other_formulas": [{"formula": "V5Ni4P4", "space_group": "I4/m", "share_of_atoms": 0.542, "formation_energy_eV_per_atom": -0.809, "structure_is_by_analogy": true}, {"formula": "V3Ni4P4", "space_group": "Pm", "share_of_atoms": 0.458, "formation_energy_eV_per_atom": -0.771, "structure_is_by_analogy": true}], "energy_above_that_mixture_meV_per_atom": -19}, "notes_on_the_results": {"notes": ["Through its 5 P, V shares edges with 6 V and 6 Ni, and corners with 10 V (V–P–V 120 to 139°) and 6 Ni. Through its 4 P, Ni shares edges with 6 V and 2 Ni, and corners with 6 V and 10 Ni (Ni–P–Ni 100 to 143°).", "The crystal lies 18 meV per atom above another structure of this formula, one from the Materials Project in space group Pnma. That structure has a formation energy of −0.829 eV per atom and 11.7 Å³ per atom, and is listed with 12 atoms in its primitive cell. On its own mesh of k-points, that structure's gap is zero in r²SCAN (a full calculation may find another magnetic order, and a gap that differs by about 1 eV). The Materials Project or the COD lists a sample in that space group.", "The relaxed crystal is itself among the listed phases, one built by analogy with a form of MnNiP.", "The magnetic order is undecided, since the lowest states are too close to rank with confidence.", "In its magnetic order, a distortion shifts atoms by up to 0.03 Å, which is averaged out in the structure that is given."]}, "run_times": {"relaxation_and_ground_state": ["The learned potential PET-OMat, first guess at the structure, which DFT may not use (9 atoms): 8 s on 4 vCPUs (AMD EPYC).", "r²SCAN single point, 7 runs: from 11 s (9 atoms, 112 k-points, spin-polarised) to 36 s (9 atoms, 1,134 k-points, spin-polarised) on 4 vCPUs (AMD EPYC), summing to 2.4 min.", "r²SCAN single point, 10 runs (spin-polarised): from 11 s to 71 s (both of those: 18 atoms, 180 k-points, light settings) on 16 vCPUs (AMD EPYC), summing to 4.3 min.", "r²SCAN relaxation, 3 runs (spin-polarised): from 19 s (9 atoms, 539 k-points, 6 steps) to 38 s (18 atoms, 192 k-points, 6 steps) on 16 vCPUs (AMD EPYC), summing to 82 s.", "r²SCAN single point with band energies (18 atoms, 700 k-points, bands at 188 k-points, spin-polarised): 1.7 min on 16 vCPUs (AMD EPYC).", "Together these used 2.1 vCPU-hours."]}}